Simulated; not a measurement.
{"formula": "PrH2", "space_group": "Fm-3m", "property": "relaxed structure and ground state", "method": {"name": "BLYP", "program": "our DFT code", "in_general": "The crystal is relaxed with density functional theory in our DFT code, a plane-wave PAW code, using BLYP, a GGA functional, with spin. DFT starts from a learned potential's guess (PET-MAD or PET-OMat) where that lies near the starting structure, and from the starting structure too where the guess goes far. A few collinear magnetic orders are tried wherever a moment survives, and the relaxation keeps the starting symmetry unless such an order lowers it. All this is at 0 K, for perfectly ordered crystals, without zero-point energy, spin–orbit coupling, a Hubbard U or long-range dispersion forces.", "caveats": ["Holding 4f in the core can leave false steps in formation energy against La and Lu, which keep it in the valence. We haven't measured them in BLYP. A frozen 4f shell overstates the lanthanides' contraction. In our r²SCAN tests against measured cells, insulators' volumes were typically 2% too large with Pr or Nd and 1 to 2% too small with Dy to Tm, against 0.5% too large with Y, La or Lu.", "Our PAW files hold the 4f electrons of Pr in the core, as those of a trivalent ion, so its 4f moments and levels are left out unless a method treats that shell by name."]}, "notes": ["Pr is calculated as trivalent, with its 4f electrons held in the core, so their moment and levels are left out. Its PAW file is pslibrary's, regenerated by Quantum ESPRESSO 7.5's atomic code with an added f projector that was set by agreement with VASP.", "Holding 4f in the core can leave false steps in formation energy against La and Lu, which keep it in the valence. We haven't measured them in BLYP. A frozen 4f shell overstates the lanthanides' contraction. In our r²SCAN tests against measured cells, insulators' volumes were typically 2% too large with Pr or Nd and 1 to 2% too small with Dy to Tm, against 0.5% too large with Y, La or Lu."], "values": {"volume_Å3_per_atom": 14.86, "density_g_per_cm3": 5.32, "formation_energy_eV_per_atom": -0.604, "band_gap_eV": 0.0, "magnetic_order_without_4f_moments": "none"}, "structure": {"cell": {"a": 5.629}, "sites": [["Pr", "4a", 0, 0, 0], ["H", "8c", 0.25, 0.25, 0.25]], "relaxed_in": "BLYP", "starting_structure": "a measured one, of the deuterated compound, from the Crystallography Open Database", "before_relaxation": {"space_group": "Fm-3m", "cell": {"a": 5.491}, "sites": [["Pr", "4a", 0, 0, 0], ["H", "8c", 0.25, 0.25, 0.25]]}}, "measured": ["Measured at an unlisted temperature: a = 5.491 Å (Arons and Cable, Solid State Communications 55, 835, 1985; COD 1537670). That crystal had deuterium in place of hydrogen. The relaxed volume is 7.7% larger."], "notes_on_the_results": {"notes": ["Relaxed PrH₂: space group Fm-3m, 3 atoms in the primitive cell, 14.86 Å³ per atom, 5.32 g/cm³", "Neighbours: Pr has 8 H at 2.44 Å [PrH₈ cube]. H has 4 Pr at 2.44 Å. The shortest Pr–Pr distance is 3.98 Å.", "Formation energy: −0.604 eV per atom, from double hcp Pr (space group P6_3/mmc) and H₂ molecules.", "Magnetism: no moments. No lower state came from starting with parallel spins. Pr's 4f moment is left out, since its 4f electrons are held in the core.", "Band gap (BLYP): none, so it is a metal. The density of states at the Fermi level, averaged over about 0.1 eV, is 0.30 per eV per atom."]}, "run_times": {"this_calculation": ["Our DFT code, BLYP single point, 4 runs (3 atoms): from 2 s (6×6×6 k-mesh, spin-polarised) to 2 s (9×9×9 k-mesh, spin-polarised, light settings) on 4 vCPUs, summing to 8 s.", "Our DFT code, BLYP relaxation, 2 runs (3 atoms): 5 s (1,024 k-points, 5 steps) and 7 s (17×17×17 k-mesh, 4 steps) on 4 vCPUs (AMD EPYC).", "Our DFT code, BLYP single point with band energies (3 atoms, 1,024 k-points, bands at 177 k-points): 3 s on 4 vCPUs (Intel Xeon).", "Together these used 92 vCPU-seconds."]}}